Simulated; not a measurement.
{"material": "amorphous Al₅₉Si₂₂B₁₉ oxide", "family": "silicate glasses and oxynitrides", "design": {"base": "Al", "second": "B", "second_percent": 19, "third": "Si", "third_percent": 22, "fourth": null, "fourth_percent": 0, "nitrogen": 0}, "nominal_atomic_percent": {"Al": 22.61, "B": 7.28, "O": 61.69, "Si": 8.43}, "method": "The learned potential PET-MAD-S 1.6 cooled 6 melts of about 100 atoms (starting temperature 3700 to 4300 K) at 100 to 120 K/ps, with its pressure corrected to DFT's, to 45% of their starting temperature, and then to 300 K in a few ps. r²SCAN+rVV10 then relaxed each glass's atoms and volume at 0 K. Springs kept the hot anions from pairing. So fast a quench leaves more disorder than a real glass has, and the composition may really crystallise or unmix. VASP then calculated the cells in r²SCAN+rVV10 at one k-point, without spin. A cell counts as relaxed if no force is over 0.15 eV/Å. A learned potential proposes how the ions follow a strain or a field, and directions in which it slides are pinned. That can leave one cell's modulus a fifth too high. The moduli are Voigt's averages, an upper bound. Neighbours are counted within 1.32 times the cation's usual distance to its three nearest anions, and their means are over the cations. The mean bond length averages each kind of bond's median. The formation energy is from the elements' crystals and molecules, whose runs had their own cutoff and k-meshes, with no correction. The electrons' responses are plain r²SCAN's. The spectrum is of independent electrons on a finer mesh, with the empty bands raised by HSE06's shift. Tauc's line is fitted where α is 30,000 to 200,000 per cm, and no gap is given where it ends well below the cells' lowest transitions. The index is at 633 nm, from ε∞ in a finite field, with that spectrum's dispersion.", "check_against_measurements": {"summary": "Against measurements on dense films and bulk glasses of oxides and oxynitrides, this method's mean error, and its root-mean-square error in a change, were: density 1% low and 5% (45 cases); Young's modulus 18% low and 21% (29 cases); index 1% high and 3% (34 cases); dielectric constant κ 3% low and 37% (76 cases); Tauc gap 13% low and 23% (31 cases, and 1 with no value). Over amorphous materials of all sorts, they were 1% high and 2% for 50 bond lengths, and 1% high and 13% for 53 coordination numbers. No formation energy or thermal conductivity was compared.", "properties": {"density": {"bar": "met", "least_change_taken_as_resolved": "12%"}, "Young's modulus": {"bar": "missed, with an error in a change of 21% (23% among films), against a bar of 11% and 64% for predicting no change", "least_change_taken_as_resolved": "26%"}, "refractive index": {"bar": "missed, with an error in a change of 4.1% among films, against a bar of 3.5% and 19% for predicting no change", "least_change_taken_as_resolved": "7%"}, "dielectric constant κ": {"bar": "missed, with an error in a change of 37% (45% among films), against a bar of 15% and 90% for predicting no change", "least_change_taken_as_resolved": "57%"}, "Tauc gap": {"bar": "missed, with an error in a change of 23%, against a bar of 9% and 39% for predicting no change", "least_change_taken_as_resolved": "26%"}, "mean bond length": {"bar": "missed, with an error in a change of 2.7% among films, against a bar of 2% and 22% for predicting no change", "least_change_taken_as_resolved": "4%"}, "mean coordination number": {"bar": "missed, with an error in a change of 13% (15% among films), against a bar of 10% and 69% for predicting no change", "least_change_taken_as_resolved": "17%"}}}, "density_g_per_cm3": {"mean": 2.797, "standard_error": 0.019, "cells": 6}, "youngs_modulus_gpa": {"mean": 118.859, "standard_error": 5.086, "cells": 6}, "refractive_index": {"mean": 1.608, "standard_error": 0.003, "cells": 4}, "static_dielectric_constant": {"mean": 7.056, "standard_error": 0.299, "cells": 4}, "tauc_gap_ev": {"mean": 6.246, "standard_error": 0.032, "cells": 4}, "mean_coordination": {"mean": 4.242, "standard_error": 0.053, "cells": 6}, "mean_bond_length_angstrom": {"mean": 1.717, "standard_error": 0.004, "cells": 6}, "formation_energy_ev_per_atom": {"mean": -3.002, "standard_error": 0.009, "cells": 6}, "reuss_lower_bound_on_youngs_modulus_gpa": 111.628, "neighbours": {"Al": {"O": {"number": 4.654, "median_distance_angstrom": 1.818}}, "B": {"O": {"number": 3.182, "median_distance_angstrom": 1.384}}, "O": {"Al": {"number": 1.702, "median_distance_angstrom": 1.818}, "B": {"number": 0.376, "median_distance_angstrom": 1.384}, "Si": {"number": 0.556, "median_distance_angstrom": 1.633}}, "Si": {"O": {"number": 4.059, "median_distance_angstrom": 1.633}}}, "spectrum": {"note": "Near and below the gap it includes the defect states that so fast a quench leaves.", "photon_energy_ev": [5.2, 5.7, 6.2, 6.7, 7.2, 7.7, 8.2, 8.7, 9.2], "epsilon_2": [0.0, 0.008, 0.021, 0.068, 0.156, 0.271, 0.449, 0.685, 0.938]}, "notes_on_the_results": {"remarks": ["HSE06's highest filled and lowest empty levels at Γ, which may be a defect's, lie 5.42, 5.63, 5.77, 5.71 eV apart in the cells. It puts the six levels on each side of the gap 1.16 eV further apart, on average, than r²SCAN does.", "Tauc's line is fitted to the cells' mean r²SCAN spectrum of independent electrons, raised by that much, where α is 30,000 to 200,000 cm⁻¹. α first reaches 10,000 cm⁻¹ at 6.60 eV and 100,000 cm⁻¹ at 8.25 eV.", "The cells' own indices are 1.601, 1.608, 1.606, 1.618, and those cells' mean density is 2.806 g/cm³."]}, "run_times": ["melt and quench on the learned potential PET-MAD-S 1.6 (with VASP's single points, to correct its pressure), 6 runs (99 to 102 atoms): 7,886 to 8,483 s each on 4 vCPUs (AMD EPYC).", "r²SCAN+rVV10 relaxation in VASP, 6 runs (99 to 102 atoms): 279 to 523 s each on 16 vCPUs (AMD EPYC, Intel Xeon).", "r²SCAN response to a field in VASP, 4 runs (99 to 102 atoms): 421 to 1,590 s each on 16 vCPUs (AMD EPYC, Intel Xeon).", "r²SCAN+rVV10 force constants in VASP, 4 runs (99 to 102 atoms): 313 to 866 s each on 16 vCPUs (AMD EPYC, Intel Xeon).", "r²SCAN+rVV10 elastic constants in VASP, 6 runs (99 to 102 atoms): 486 to 1,091 s each on 16 vCPUs (AMD EPYC, Intel Xeon).", "HSE06 levels in VASP, 4 runs (99 to 102 atoms): 101 to 163 s each on 16 vCPUs (AMD EPYC, Intel Xeon).", "r²SCAN optical spectrum in VASP, 4 runs (99 to 102 atoms): 418 to 602 s each on 16 vCPUs (AMD EPYC, Intel Xeon)."]}